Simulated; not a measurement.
{"material": "ZnO with Ca on 25% of the cation sites, as a (0001) film at -1% biaxial strain", "series": ["ZnO with 12 X on cation sites, in a cell of 48 formula units, as a film at -1% strain: the element X changes", "ZnO with n Ca on cation sites, in a cell of 48 formula units, as a film at -1% strain: the number n changes", "ZnO with 12 Ca on cation sites, in a cell of 48 formula units, as a film: the strain changes"], "method": "Plane-wave PAW DFT in our DFT code, with static nuclei, in a neutral periodic cell of 48 formula units, Zn36Ca12O48. Structures were searched with the learned potential PET-MAD, which also proposed the steps, and relaxed on r²SCAN+rVV10's forces at the k-point (¼, ¼, ¼). Values in r²SCAN, PBEsol and LDA are each relaxed again in that functional, on its own lattice, and HSE06's are single points on the r²SCAN+rVV10 structures. Energies, gaps and charges are taken on four k-points that include Γ, after a search for lower electronic states, which also tries spin in the main method, and in the others if the gap is narrow. A gap is between the last filled and the first empty level there, a defect's included. The smooth cutoff is centred at 570 eV, or 510 eV in HSE06. The film is a bulk cell with no surfaces, whose plane is held at this strain from the same composition's stress-free wurtzite phase (positive is tensile). Its height is free. The cations are in one fixed quasi-random arrangement. Coordinations are Hoppe's effective ones, with their weighted bond lengths. The layered structure is the wurtzite's own cell, relaxed with each column's mean buckling held at zero, so it needn't be a minimum. Two cells' levels are lined up by the mean electrostatic potential at their O atoms. There is no vibrational, surface or interface energy.", "known_errors": ["The checks against measurements give mean differences, for r²SCAN+rVV10 unless another method is named. Our marks were set beforehand. A value's is in brackets, and changes between compositions or stresses have to be within 50% of their size, with 80% going the right way.", "The lattice constant a, against AlScN and GaScN films: 0.8% off on 13 values (mark 1%); the changes are 31% off; 9 of 9 go the right way. This met our marks.", "The ratio c/a, against AlScN, AlBN, GaScN and ZnMgO films: 0.9% off on 20 values (mark 1.5%); the changes are 33% off; 12 of 12 go the right way. This met our marks.", "The HSE06 gap, against AlScN, AlBN, AlYN and ZnMgO films: 12% off on 13 values (mark 10%); the changes are 39% off; 7 of 8 go the right way. This missed our marks.", "The dopant's share past which rock salt is lower than wurtzite, against where it first appears in films: 33% off on 4 values (mark 25%). This missed our marks. It's 49% against 35 to 40% in AlScN, 37% against 58% in ZnMgO, and 19% against 30% in AlCrN.", "Other dopants weren't checked, nor the effects of vacancies or strain.", "VASP's r²SCAN+rVV10 differs by 1% on 7 energies (of 339 meV per formula unit on average).", "In undoped crystals, on 33 energies (of 350 meV per formula unit on average), the differences from the RPA are 3% for r²SCAN+rVV10, 5% for r²SCAN, 9% for PBEsol, 6% for LDA and 4% for HSE06.", "A doped cell's stress-free phases are searched twice, the second time harder. So a lower form may remain.", "Another quasi-random arrangement of the dopants changed 36 energies between phases by 5% on average, and 27 meV per formula unit at most."], "changes": {"from": "ZnO with Ca on 25% of the cation sites, as a (0001) film at 0% biaxial strain", "the wurtzite phase's gap, in eV": {"r²SCAN+rVV10": 0.02, "r²SCAN": 0.02, "PBEsol": 0.0, "LDA": 0.0, "HSE06": 0.04, "methods_agree_on_the_sign": "too close to tell"}, "the wurtzite phase's last filled and first empty levels, in eV": {"HSE06": [-0.01, 0.03]}}, "phases": {"wurtzite": {"search": "PET-MAD relaxed 17 starts, of which 17 kept this phase, and r²SCAN+rVV10 refined 1.", "r²SCAN+rVV10": {"a_A": 3.337, "c_A": 5.278, "c_over_a": 1.582, "mean_u": 0.3867, "least_and_most_buckling_of_a_column_A": [0.32, 0.7], "volume_per_cation_site_A3": 25.45, "by_element": {"Zn": {"coordination": 4.0, "bond_A": 1.973, "bader_charge_e": 1.27}, "Ca": {"coordination": 4.1, "bond_A": 2.212, "bader_charge_e": 1.53}, "O": {"coordination": 3.7, "bond_A": 2.006, "bader_charge_e": -1.33}}, "mean_stress_in_the_plane_GPa": -1.3}, "r²SCAN": {"a_A": 3.344, "c_A": 5.305}, "PBEsol": {"a_A": 3.331, "c_A": 5.313}, "LDA": {"a_A": 3.291, "c_A": 5.24}, "gap_eV": {"r²SCAN+rVV10": 1.9, "r²SCAN": 1.94, "PBEsol": 1.43, "LDA": 1.52, "HSE06": 3.19}}, "layered hexagonal (held flat)": {"not_found": "In r²SCAN+rVV10 it distorted past our own limit of 0.40 Å rms. It ended 0.76 Å rms from that lattice's sites. That end lies at +164.2 meV per formula unit from the wurtzite phase."}}, "r²SCAN+rVV10_structure_of_the_wurtzite_phase": {"cell_A": [[10.01, 0.0, 0.0], [0.0, 11.559, 0.0], [0.0, 0.0, 10.556]], "fractional_positions": {"Zn": "0.0037 0.0082 0.9959; 0.1653 0.2509 0.0019; 0.9986 0.1638 0.2506; 0.1623 0.4121 0.2409; 0.9888 0.0031 0.5014; 0.1465 0.2545 0.5012; 0.9917 0.1701 0.7519; 0.1601 0.4154 0.7548; 0.0004 0.4953 0.9944; 0.0019 0.6740 0.2547; 0.1512 0.9232 0.2613; 0.9910 0.4976 0.5047; 0.1529 0.7514 0.5070; 0.9848 0.6601 0.7390; 0.1586 0.9209 0.7419; 0.3265 0.1798 0.2696; 0.5107 0.4090 0.2669; 0.5113 0.2449 0.4981; 0.3328 0.4963 0.0106; 0.4959 0.7495 0.9931; 0.5115 0.9249 0.2616; 0.5088 0.7473 0.5061; 0.5053 0.9123 0.7420; 0.8370 0.2463 0.9977; 0.6744 0.1584 0.2637; 0.6781 0.9949 0.5089; 0.8331 0.2496 0.5068; 0.6759 0.1613 0.7461; 0.8415 0.4155 0.7571; 0.6666 0.5038 0.9953; 0.8339 0.7450 0.9960; 0.8411 0.9206 0.2512; 0.6818 0.5043 0.5090; 0.8322 0.7505 0.4985; 0.6796 0.6726 0.7551; 0.8468 0.9136 0.7452", "Ca": "0.1341 0.7560 0.9865; 0.3337 0.9981 0.0254; 0.5107 0.2628 0.0171; 0.3332 0.9947 0.4768; 0.3230 0.1590 0.7425; 0.5111 0.4161 0.7328; 0.3262 0.6745 0.2376; 0.3214 0.4924 0.4797; 0.3301 0.6697 0.7501; 0.6821 0.9889 0.9889; 0.8447 0.4124 0.2431; 0.6673 0.6744 0.2394", "O": "0.9995 0.0053 0.1851; 0.1623 0.2466 0.1925; 0.9917 0.1640 0.4385; 0.1326 0.4079 0.4249; 0.9979 0.0095 0.6878; 0.1423 0.2584 0.6870; 0.0019 0.1712 0.9402; 0.1679 0.4161 0.9460; 0.0214 0.5171 0.1797; 0.1478 0.7697 0.1936; 0.9947 0.6613 0.4424; 0.1381 0.9095 0.4447; 0.0000 0.4973 0.6911; 0.1408 0.7558 0.6967; 0.9697 0.6460 0.9232; 0.1605 0.9354 0.9265; 0.3306 0.0065 0.2432; 0.5043 0.2418 0.2275; 0.3259 0.1909 0.4583; 0.5232 0.4128 0.4564; 0.3338 0.9749 0.6862; 0.5149 0.2324 0.6840; 0.3294 0.1761 0.9528; 0.4980 0.4378 0.9401; 0.3397 0.4800 0.2076; 0.4967 0.7777 0.1773; 0.3297 0.6859 0.4565; 0.5274 0.9064 0.4445; 0.3158 0.4905 0.6868; 0.5205 0.7486 0.6914; 0.3290 0.6622 0.9698; 0.4965 0.9057 0.9271; 0.6730 0.9997 0.2003; 0.8320 0.2306 0.1850; 0.6751 0.1585 0.4506; 0.8319 0.4116 0.4521; 0.6771 0.9943 0.6990; 0.8325 0.2541 0.6940; 0.6801 0.1706 0.9314; 0.8317 0.4128 0.9499; 0.6546 0.4906 0.1824; 0.8514 0.7617 0.1818; 0.6704 0.6636 0.4483; 0.8350 0.9128 0.4387; 0.6958 0.5133 0.6957; 0.8341 0.7549 0.6843; 0.6653 0.6701 0.9478; 0.8664 0.9011 0.9309"}}, "run_times": ["one phase's search with PET-MAD, and its r²SCAN+rVV10 relaxations in our DFT code, 2 runs (96 atoms): 131 to 190 s each on 8 vCPUs (AMD EPYC, Intel Xeon).", "one phase's r²SCAN+rVV10 relaxations in our DFT code as a clamped film, with starts and steps from PET-MAD (96 atoms): 194 s on 8 vCPUs (Intel Xeon).", "one route's r²SCAN+rVV10 relaxations and elastic bands in our DFT code, with starts and steps from PET-MAD (96 atoms): 2,684 s on 8 vCPUs (AMD EPYC 9755).", "r²SCAN+rVV10 single points in our DFT code, with a search for lower electronic states and Bader charges (96 atoms): 452 s on 8 vCPUs (AMD EPYC 9755).", "the phases, bands and saddle relaxed again in r²SCAN, in our DFT code, with steps from PET-MAD (96 atoms): 4,025 s on 8 vCPUs (AMD EPYC 9755).", "r²SCAN single points in our DFT code, with a search for lower electronic states (96 atoms): 73 s on 8 vCPUs (AMD EPYC 9755).", "the phases, bands and saddle relaxed again in PBEsol, in our DFT code, with steps from PET-MAD (96 atoms): 5,347 s on 8 vCPUs (AMD EPYC 9755).", "PBEsol single points in our DFT code, with a search for lower electronic states (96 atoms): 66 s on 8 vCPUs (AMD EPYC 9755).", "the phases, bands and saddle relaxed again in LDA, in our DFT code, with steps from PET-MAD (96 atoms): 688 s on 8 vCPUs (AMD EPYC 9755).", "LDA single points in our DFT code, with a search for lower electronic states (96 atoms): 54 s on 8 vCPUs (AMD EPYC 9755).", "HSE06 single points in our DFT code, with a search for lower electronic states (96 atoms): 23 s on one H100."]}